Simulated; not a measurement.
{"material": "amorphous Hf₀.₉Sc₀.₁O₁.₉₅ on 4H-SiC", "family": "amorphous insulators on GaN and silicon carbide", "design": {"channel": "4H-SiC", "host": "Hf", "guest": "Sc", "share": 0.1, "nitrogen": 0}, "what": "one cell of amorphous Hf₀.₉Sc₀.₁O₁.₉₅", "formula": "Hf32Sc4O70", "method": "Quenched from the melt with the learned potential PET-MAD, which also gave the vibrations, and relaxed with its cell in r²SCAN (our DFT code). The gap with vibrations is from one snapshot, so its difference from the gap at rest is noisy. A gap is at Γ. It passes over one filled level for every 20 anions, and up to as many empty ones that are spread over fewer than ten atoms. The optical permittivity is from r²SCAN in VASP.", "check_against_measurements": {"summary": "Barriers for holes were compared with 18 photoemission values from three groups, mostly of simple oxides on GaN. A change of insulator within one group's values was 0.63 eV off, against 1.03 eV for predicting no change, but among the metal oxides alone it was hardly better than predicting no change. Barriers for electrons failed the same check (1.6 eV off, no better than no change), and oxynitrides, the interface's own dipole and the other properties are unchecked.", "properties": {"barrier for holes": {"bar": "missed, with an error in a change of 0.63 eV, where 0.5 was allowed and predicting no change gives 1.03", "least_change_taken_as_resolved": "0.65 eV"}}, "failed": {"barrier for electrons": "an error in a change of 1.63 eV, against a bar of 0.50 and 1.60 for predicting no change"}}, "known_limit": "Against 12 measured cases on GaN and SiC, ten of this method's conduction edges were within about 0.8 eV, as often high as low. MgO's was about 3 eV too low, and that of an oxide of Al and Ti 1.5 eV too high. So a change in the barrier for electrons between insulators was no better than predicting none.", "caveats": ["By our own rule, a cell is partly crystallised if its cations' strongest Bragg peak is over half a perfect crystal's. Glassy ones have 0.15 to 0.4 of it, and some lie between.", "The hybrid's gaps of these glasses can miss those of real films by about 2 eV either way. Silica's is 9.9 eV against a measured 8.9 (Afanas'ev and Stesmans, 2000), and MgO's barriers on GaN are 2.3 eV for holes and 0.1 for electrons, against a measured 1.2 and 2.8 (Supardan and colleagues, 2019)."], "quench_ps": 13.8, "partly_crystallised": false, "density_g_cm3": 8.564, "optical_permittivity_zz": 4.155, "gap_ev": {"r2scan": 4.623, "hse06": 5.725, "dielectric_dependent_pbe0": 6.394, "dielectric_dependent_pbe0_with_vibrations": 5.83}, "cations": {"Hf": {"anions_around": 6.312, "median_bond_angstrom": 2.105}, "Sc": {"anions_around": 6.5, "median_bond_angstrom": 2.13}}, "largest_force_left_ev_angstrom": 0.056, "structure_from_learned_potential": {"lattice_angstrom": [[11.138, 0.0, 0.0], [0.0, 11.138, 0.0], [0.0, 0.0, 11.138]], "sites_fractional": [["O", 0.3353, 0.812, 0.163], ["O", 0.3044, 0.3875, 0.412], ["O", 0.1097, 0.2868, 0.9211], ["O", 0.5029, 0.5768, 0.0027], ["O", 0.3714, 0.7293, 0.4953], ["O", 0.5653, 0.6498, 0.334], ["Hf", 0.2752, 0.427, 0.5942], ["Hf", 0.9639, 0.941, 0.4068], ["Hf", 0.706, 0.705, 0.4233], ["Hf", 0.1837, 0.3948, 0.0554], ["Hf", 0.4451, 0.4771, 0.8605], ["Hf", 0.4307, 0.7827, 0.3247], ["Hf", 0.5314, 0.1818, 0.8297], ["O", 0.1786, 0.1559, 0.3643], ["O", 0.1838, 0.5759, 0.1247], ["O", 0.3042, 0.9589, 0.6287], ["Hf", 0.7922, 0.9768, 0.8521], ["O", 0.3694, 0.1093, 0.8734], ["O", 0.5269, 0.0208, 0.7318], ["Hf", 0.6747, 0.2867, 0.2448], ["O", 0.0167, 0.4132, 0.438], ["O", 0.8924, 0.3168, 0.8416], ["Sc", 0.6858, 0.5093, 0.0465], ["Hf", 0.2291, 0.1104, 0.5339], ["O", 0.187, 0.2668, 0.6083], ["O", 0.2992, 0.7316, 0.8995], ["O", 0.1285, 0.4618, 0.7182], ["O", 0.8313, 0.5803, 0.4189], ["O", 0.7661, 0.577, 0.8932], ["Sc", 0.8554, 0.736, 0.9544], ["Sc", 0.3414, 0.6569, 0.057], ["Hf", 0.0109, 0.6119, 0.4889], ["O", 0.5807, 0.8748, 0.2236], ["Hf", 0.956, 0.9757, 0.1074], ["O", 0.0294, 0.6386, 0.9266], ["O", 0.465, 0.8058, 0.7089], ["O", 0.9569, 0.8945, 0.8743], ["O", 0.5322, 0.3373, 0.9206], ["Hf", 0.2013, 0.5124, 0.3113], ["O", 0.4969, 0.2893, 0.3022], ["O", 0.044, 0.7827, 0.4612], ["O", 0.6506, 0.0646, 0.4942], ["O", 0.3714, 0.0776, 0.2125], ["Hf", 0.2439, 0.9594, 0.2102], ["O", 0.5692, 0.5375, 0.7395], ["O", 0.8167, 0.6171, 0.108], ["O", 0.843, 0.9735, 0.2507], ["Hf", 0.0686, 0.9412, 0.7436], ["O", 0.2681, 0.2339, 0.0748], ["O", 0.0881, 0.9821, 0.5524], ["Hf", 0.6052, 0.9733, 0.0712], ["O", 0.4785, 0.9026, 0.9763], ["O", 0.8415, 0.3203, 0.3117], ["Hf", 0.4733, 0.4781, 0.3173], ["O", 0.4223, 0.3436, 0.7023], ["O", 0.7471, 0.3271, 0.0766], ["O", 0.0683, 0.95, 0.2675], ["O", 0.3355, 0.5684, 0.7078], ["O", 0.7994, 0.8565, 0.4303], ["O", 0.402, 0.1264, 0.5013], ["Hf", 0.1674, 0.6284, 0.8144], ["O", 0.0925, 0.1228, 0.7697], ["O", 0.6815, 0.3063, 0.4675], ["O", 0.1434, 0.35, 0.24], ["O", 0.8573, 0.0302, 0.6913], ["O", 0.486, 0.491, 0.5077], ["Hf", 0.6814, 0.9786, 0.3377], ["Hf", 0.3226, 0.246, 0.2578], ["Hf", 0.3807, 0.9069, 0.8302], ["Hf", 0.8383, 0.4053, 0.4785], ["O", 0.7437, 0.4647, 0.6243], ["O", 0.6233, 0.4591, 0.2177], ["Hf", 0.036, 0.3014, 0.7413], ["Sc", 0.2151, 0.8172, 0.5303], ["O", 0.9063, 0.285, 0.6045], ["Hf", 0.998, 0.6138, 0.1238], ["O", 0.9989, 0.4287, 0.0719], ["Hf", 0.9063, 0.2761, 0.012], ["O", 0.6527, 0.2258, 0.6957], ["O", 0.5572, 0.8668, 0.442], ["O", 0.3507, 0.618, 0.2885], ["Hf", 0.5871, 0.3794, 0.6147], ["O", 0.9222, 0.6212, 0.6444], ["O", 0.3455, 0.4226, 0.1858], ["Hf", 0.4728, 0.6565, 0.6217], ["O", 0.2056, 0.9486, 0.8562], ["O", 0.9089, 0.1153, 0.4375], ["O", 0.8902, 0.0914, 0.9719], ["O", 0.9778, 0.1779, 0.164], ["O", 0.042, 0.6053, 0.2996], ["O", 0.2737, 0.4948, 0.9279], ["O", 0.975, 0.7943, 0.0981], ["Hf", 0.7851, 0.1496, 0.5826], ["O", 0.7631, 0.7982, 0.7997], ["O", 0.6532, 0.6915, 0.5867], ["O", 0.7583, 0.8934, 0.0227], ["Hf", 0.7606, 0.6231, 0.7239], ["Hf", 0.4829, 0.9823, 0.5673], ["Hf", 0.2009, 0.1239, 0.9344], ["O", 0.1399, 0.7701, 0.6987], ["O", 0.6465, 0.107, 0.206], ["O", 0.2918, 0.9041, 0.3807], ["O", 0.6494, 0.0865, 0.9267], ["O", 0.1391, 0.0168, 0.0658], ["O", 0.1885, 0.5726, 0.4968], ["Hf", 0.0125, 0.2473, 0.3215]]}, "structure_after_r2scan": {"lattice_angstrom": [[10.936, -0.027, 0.122], [-0.027, 11.328, -0.106], [0.122, -0.106, 10.977]], "sites_fractional": [["O", 0.3312, 0.81, 0.1687], ["O", 0.3045, 0.3848, 0.4062], ["O", 0.1033, 0.2801, 0.9195], ["O", 0.4948, 0.5789, 0.0051], ["O", 0.3683, 0.7335, 0.4996], ["O", 0.5634, 0.6498, 0.3368], ["Hf", 0.2802, 0.4253, 0.5908], ["Hf", 0.9713, 0.9356, 0.4032], ["Hf", 0.7135, 0.7011, 0.4149], ["Hf", 0.1752, 0.3924, 0.05], ["Hf", 0.4387, 0.4852, 0.8571], ["Hf", 0.4301, 0.7834, 0.3294], ["Hf", 0.5414, 0.2004, 0.8249], ["O", 0.2052, 0.1421, 0.3491], ["O", 0.1728, 0.5657, 0.1267], ["O", 0.3258, 0.9545, 0.6386], ["Hf", 0.7627, 0.9766, 0.8611], ["O", 0.3739, 0.1406, 0.8312], ["O", 0.635, 0.0316, 0.721], ["Hf", 0.6725, 0.2865, 0.2487], ["O", 0.0232, 0.408, 0.4275], ["O", 0.885, 0.2943, 0.8365], ["Sc", 0.6728, 0.4951, 0.0409], ["Hf", 0.254, 0.1006, 0.5293], ["O", 0.1982, 0.2577, 0.598], ["O", 0.2803, 0.7157, 0.9137], ["O", 0.1265, 0.4496, 0.7165], ["O", 0.8369, 0.5765, 0.431], ["O", 0.7562, 0.5824, 0.8976], ["Sc", 0.8164, 0.7462, 0.9779], ["Sc", 0.3328, 0.6438, 0.0778], ["Hf", 0.0146, 0.6177, 0.4929], ["O", 0.5654, 0.8821, 0.2245], ["Hf", 0.9678, 0.9753, 0.0945], ["O", 0.0231, 0.6291, 0.934], ["O", 0.4847, 0.8183, 0.7133], ["O", 0.945, 0.9019, 0.9002], ["O", 0.5479, 0.3558, 0.9133], ["Hf", 0.1916, 0.5027, 0.311], ["O", 0.4908, 0.2872, 0.2945], ["O", 0.049, 0.784, 0.4714], ["O", 0.6753, 0.0705, 0.4815], ["O", 0.3936, 0.0775, 0.1769], ["Hf", 0.253, 0.9651, 0.2105], ["O", 0.5695, 0.5503, 0.7383], ["O", 0.7989, 0.6124, 0.1181], ["O", 0.8525, 0.9767, 0.2448], ["Hf", 0.0483, 0.9458, 0.7502], ["O", 0.2819, 0.2419, 0.0557], ["O", 0.1047, 0.9798, 0.5572], ["Hf", 0.5493, 0.9946, 0.0785], ["O", 0.4305, 0.9265, 0.963], ["O", 0.8417, 0.2917, 0.3247], ["Hf", 0.4695, 0.4782, 0.3203], ["O", 0.4232, 0.3585, 0.7023], ["O", 0.7459, 0.3226, 0.0793], ["O", 0.0775, 0.9364, 0.2602], ["O", 0.3327, 0.5798, 0.7115], ["O", 0.8064, 0.8501, 0.4186], ["O", 0.432, 0.1178, 0.5266], ["Hf", 0.1477, 0.6179, 0.8074], ["O", 0.0913, 0.1212, 0.7674], ["O", 0.6592, 0.3642, 0.4416], ["O", 0.1463, 0.3382, 0.2339], ["O", 0.8759, 0.0168, 0.7013], ["O", 0.466, 0.5022, 0.5148], ["Hf", 0.6878, 0.977, 0.3253], ["Hf", 0.3262, 0.2473, 0.2372], ["Hf", 0.3397, 0.8596, 0.829], ["Hf", 0.8429, 0.4005, 0.4774], ["O", 0.7595, 0.4639, 0.6342], ["O", 0.6174, 0.4561, 0.2131], ["Hf", 0.0356, 0.2905, 0.7345], ["Sc", 0.2189, 0.8288, 0.5398], ["O", 0.9044, 0.2747, 0.597], ["Hf", 0.9835, 0.6115, 0.1224], ["O", 0.9883, 0.4241, 0.0742], ["Hf", 0.9046, 0.2653, 0.0116], ["O", 0.6521, 0.2464, 0.6778], ["O", 0.565, 0.8675, 0.45], ["O", 0.3451, 0.6177, 0.2878], ["Hf", 0.5904, 0.4004, 0.6119], ["O", 0.9478, 0.6253, 0.6664], ["O", 0.3451, 0.4274, 0.1807], ["Hf", 0.4752, 0.6644, 0.6217], ["O", 0.1949, 0.9586, 0.8563], ["O", 0.9358, 0.1048, 0.4428], ["O", 0.8666, 0.0876, 0.9813], ["O", 0.9861, 0.172, 0.1602], ["O", 0.038, 0.6078, 0.3019], ["O", 0.2634, 0.4884, 0.9207], ["O", 0.9531, 0.7906, 0.1034], ["Hf", 0.7873, 0.1335, 0.6046], ["O", 0.767, 0.7963, 0.7988], ["O", 0.6618, 0.6852, 0.582], ["O", 0.7029, 0.8916, 0.0141], ["Hf", 0.77, 0.6279, 0.7286], ["Hf", 0.5148, 0.9756, 0.5908], ["Hf", 0.2144, 0.1294, 0.9207], ["O", 0.1532, 0.7799, 0.7136], ["O", 0.6453, 0.1091, 0.211], ["O", 0.3029, 0.9188, 0.3855], ["O", 0.6218, 0.1006, 0.9454], ["O", 0.1525, 0.0256, 0.0658], ["O", 0.1873, 0.5657, 0.4999], ["Hf", 0.0179, 0.2318, 0.3245]]}, "run_times": ["r²SCAN and HSE06 on the channel's crystal in our DFT code (8 atoms): 8 s on 16 vCPUs (Intel Xeon).", "melt, quench and vibrations of the glass with PET-MAD, 6 runs (106 atoms): 2,211 to 2,326 s each on 4 vCPUs (AMD EPYC).", "r²SCAN relaxation of the glass in our DFT code, 6 runs (106 atoms): 157 to 809 s each on 16 vCPUs (AMD EPYC, Intel Xeon).", "levels of the glass in our DFT code, once with HSE06 and twice with dielectric-dependent PBE0, 6 runs (106 atoms): 526 to 819 s each on 16 vCPUs (AMD EPYC, Intel Xeon).", "melt and quench of the insulator on the channel with PET-MAD, 10 runs (286 atoms): 603 to 2,320 s each on 16 vCPUs (AMD EPYC, Intel Xeon).", "r²SCAN relaxation of the stack in our DFT code, 10 runs (382 atoms): 383 to 850 s each on 16 vCPUs (AMD EPYC, Intel Xeon)."]}